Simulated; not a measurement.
{"reaction": "GaMe2(NHiPr) → GaHMe2 + HN=CMe2", "what": "β-Hydride elimination from NHiPr in (isopropylamido)dimethylgallium, in the gas", "ligands": {"Me": "methyl", "NHiPr": "isopropylamido"}, "about": "Each species is calculated as one uncharged molecule in vacuum, in its lowest form found, whatever its form in a real solid, liquid or vapour. Molecules are chosen to fill series, and some have never been made.", "series": ["β-Hydride elimination from NHiPr in MMe2(NHiPr), in the gas", "β-Hydride elimination from X in GaMe2X, in the gas"], "method": {"program": "The DFT code, in Gaussian basis sets, with all electrons and scalar relativity (X2C).", "structures": "Shapes, conformers and spins were searched with the learned potential OrbMol-v2. The lowest few of each spin were then relaxed in PBE0-D3(BJ), which also gave the harmonic vibrations. That used x2c-TZVPPall on C and H, and the energies' basis on other atoms.", "energies": "Single points on those structures, each with a search for lower electronic states, in x2c-TZVPPall (quadruple zeta from K on) with added diffuse functions, and with no counterpoise correction. Open shells are unrestricted, and so is a singlet where that lowers it. Each species has the spin that is lowest in ωB97M-V, which is the main method. ωB97M(2) is a double hybrid.", "CCSD(T)": "On restricted Hartree–Fock orbitals, in x2c-TZVPPall, plus MP2's change on going to x2c-QZVPPall with added diffuse functions. Hf to Hg instead have cc-pwCVTZ-PP and cc-pwCVQZ-PP, with core potentials. The valence is correlated, with any shells just under it, and the rest is frozen. It isn't extrapolated to a complete basis.", "thermal_terms": "An ideal gas at 1 bar, of rigid rotors with PBE0-D3(BJ)'s unscaled harmonic vibrations. The entropy of modes under about 100 cm⁻¹ is damped by Grimme's formula. Only one conformer counts, so entropies and free energies of floppy molecules are rough. All the methods share these terms, and the spin–orbit shift.", "charges_and_bond_orders": "Intrinsic charges and spin populations come from the DFT code's own form of intrinsic atomic orbitals, and bond orders are Wiberg–Mayer indices in similar orbitals.", "spin_orbit_coupling": "Only degenerate radicals' first-order lowering is counted, from their PBE0 orbitals, or for a free atom from the DFT code's built-in PBE atom."}, "check_against_measurements": "This kind of step is unchecked, as the check had no such case. On 16 measured enthalpies of reductive elimination (of H2, CH4, SiH4 or a halogen, mostly from groups 13 and 14), ωB97M-V is off by a mean of 11 kJ/mol (3.7%), and passes the marks that were set beforehand.", "check_of_the_search": "Of 139 random reactions that were searched again, with 2.5 times the effort and other random starts, 0 of 263 species and 2 of 32 saddles came out over 4 kJ/mol lower. The largest fall in a barrier was 41 kJ/mol (13%). The reaction enthalpies moved by a mean of 0.1 kJ/mol (0.04%). That leaves out 1 whose repeat hadn't ended.", "products_less_reactants": {"enthalpy_at_298_K_kJ_per_mol": {"ωB97M-V": 126.1, "PBE0-D3(BJ)": 133.8, "r²SCAN-D4": 129.1, "ωB97M(2)": 132.4, "CCSD(T)": 134.0}, "agreement": "The 5 values agree on its sign. They span 8 kJ/mol, or 6% of ωB97M-V's.", "its_parts_kJ_per_mol": {"ωB97M-V electronic energy": 144.5, "spin–orbit shift": 0.0, "PBE0-D3(BJ) zero-point energy": -19.8, "heating to 298 K": 1.4}, "PBE0-D3(BJ)_entropy_at_298_K_J_per_mol_K": 173, "ωB97M-V_Gibbs_energy_at_1_bar_kJ_per_mol": {"298 K": 75, "500 K": 38, "700 K": 1}, "D3(BJ)_dispersion's_part_of_PBE0's_value_kJ_per_mol": 10.9}, "barrier": {"path": "One step, in the reactant's spin, in which a hydrogen moves from the ligand's β carbon to the centre, through a four-membered ring. No other mechanism was searched, and one may be faster.", "search": "It's the lowest found in 16 tries with the learned potential OrbMol-v2, refined in PBE0-D3(BJ). Only the potential's own saddle, which lies close by, was followed downhill to both sides.", "check_against_measurements": "This reaction counts as unchecked, as the check had too few cases like it. A check on 9 measured activation energies (of β-hydride elimination from alkyls of B, Al and Ga, and of the decay of SiH4, Si2H6 and GeH4) missed its marks, as only 5 gave a saddle in PBE0. With ωB97M-V added for such saddles, 9 of the same cases give one, and ωB97M-V is off by a mean of 10 kJ/mol (6.3%), and most on Si2H6, whose saddle lies under its products. Its changes between like molecules are 83% off, and too few are clear for a verdict.", "from_the_separate_reactants_to_the_saddle_without_tunnelling": {"enthalpy_at_298_K_kJ_per_mol": {"ωB97M-V": 138.2, "PBE0-D3(BJ)": 133.4, "r²SCAN-D4": 120.9, "ωB97M(2)": 140.8, "CCSD(T)": 140.7}, "agreement": "The 5 values agree on its sign. They span 20 kJ/mol, or 14% of ωB97M-V's.", "its_parts_kJ_per_mol": {"ωB97M-V electronic energy": 152.8, "spin–orbit shift": 0.0, "PBE0-D3(BJ) zero-point energy": -12.5, "heating to 298 K": -2.1}, "PBE0-D3(BJ)_entropy_at_298_K_J_per_mol_K": -13, "ωB97M-V_Gibbs_energy_at_1_bar_kJ_per_mol": {"298 K": 142, "500 K": 143, "700 K": 143}, "D3(BJ)_dispersion's_part_of_PBE0's_value_kJ_per_mol": -4.1}, "saddle_in_PBE0-D3(BJ)": {"imaginary_wavenumber_cm⁻¹": 601, "breaking": [{"bond": "C–H", "length_Å": 1.705, "order": 0.26}, {"bond": "Ga–N", "length_Å": 2.064, "order": 0.49}], "forming": [{"bond": "Ga–H", "length_Å": 1.695, "order": 0.53}], "moving_hydrogen's_intrinsic_charge_e": -0.15, "centre's_intrinsic_charge_e": 0.78, "atoms_Å": "Ga 0.000 0.000 0.000; C -1.163 -1.573 -0.008; H -1.717 -1.630 -0.946; H -1.879 -1.505 0.812; H -0.596 -2.497 0.106; C -0.314 1.831 -0.634; H -1.141 2.286 -0.085; H 0.572 2.454 -0.502; H -0.570 1.829 -1.694; C 3.201 0.608 1.040; C 1.979 -0.238 1.247; C 2.222 -1.706 1.445; N 0.888 0.269 1.844; H 2.936 1.600 0.677; H 3.700 0.718 2.009; H 3.902 0.148 0.345; H 1.598 -0.392 -0.408; H 2.858 -2.123 0.666; H 2.722 -1.825 2.411; H 1.282 -2.252 1.490; H 0.976 1.278 1.929"}}, "rates": {"method": "Transition-state theory for this one path, with no tunnelling or recrossing. It's capped where the step or its reverse would outrun the collisions of hard spheres 5 Å across. It's the forward rate alone, in the high-pressure limit, so a small molecule at a reactor's pressure can be far slower, and a surface far faster. The rates aren't checked against measurements, and an error of 10 kJ/mol changes one 8-fold at 300 °C. The methods share their entropies, whose error can be tenfold too, and isn't in the spread.", "200 °C": {"log10_of_the_rate_per_s": {"ωB97M-V": -2.8, "PBE0-D3(BJ)": -2.2, "r²SCAN-D4": -0.8, "ωB97M(2)": -3.0, "CCSD(T)": -3.0}, "spread_across_methods_in_powers_of_ten": 2.2, "in_ωB97M-V": {"set_by": "the saddle", "ΔH_kJ_per_mol": 138, "log10_of_the_prefactor_of_exp(−ΔH/RT)_per_s": 12.4}}, "300 °C": {"log10_of_the_rate_per_s": {"ωB97M-V": 0.1, "PBE0-D3(BJ)": 0.5, "r²SCAN-D4": 1.6, "ωB97M(2)": -0.2, "CCSD(T)": -0.2}, "spread_across_methods_in_powers_of_ten": 1.8, "in_ωB97M-V": {"set_by": "the saddle", "ΔH_kJ_per_mol": 137, "log10_of_the_prefactor_of_exp(−ΔH/RT)_per_s": 12.6}}, "400 °C": {"log10_of_the_rate_per_s": {"ωB97M-V": 2.1, "PBE0-D3(BJ)": 2.4, "r²SCAN-D4": 3.4, "ωB97M(2)": 1.9, "CCSD(T)": 1.9}, "spread_across_methods_in_powers_of_ten": 1.5, "in_ωB97M-V": {"set_by": "the saddle", "ΔH_kJ_per_mol": 137, "log10_of_the_prefactor_of_exp(−ΔH/RT)_per_s": 12.7}}}, "species": [{"species": "GaMe2(NHiPr)", "name": "(isopropylamido)dimethylgallium", "formula": "C5H14GaN", "spin": "singlet", "starts_relaxed": {"by the learned potential": 32, "by DFT, until clearly higher": 3}, "in_PBE0-D3(BJ)": {"bonds_to_the_centre": [{"ligand": "Me", "count": 2, "distances_Å": {"Ga–C": 1.954}, "bond_order": 0.89, "relaxed_force_constant_N_per_m": 236, "ligand's_intrinsic_charge_e": -0.3}, {"ligand": "NHiPr", "count": 1, "distances_Å": {"Ga–N": 1.818}, "bond_order": 1.04, "relaxed_force_constant_N_per_m": 357, "ligand's_intrinsic_charge_e": -0.3}], "angles_degrees": {"C–Ga–C": [127], "C–Ga–N": [116, 117]}, "centre's_charge_e": {"intrinsic": 0.91, "Bader": 1.41}, "dipole_moment_D": 0.05, "highest_filled_level_eV": -6.41, "orbital_gap_eV": 6.04, "zero_point_energy_kJ_per_mol": 477.5, "entropy_at_298_K_J_per_mol_K": 445, "strongest_harmonic_infrared_bands_[cm⁻¹,km/mol]": [[496, 72], [772, 68], [1201, 94], [3112, 66], [3128, 76]], "atoms_Å": "Ga 0.000 0.000 0.000; C -0.995 0.551 -1.589; H -1.752 1.293 -1.330; H -1.516 -0.304 -2.027; H -0.339 0.977 -2.349; C -0.728 -0.709 1.672; H -0.316 -1.699 1.878; H -0.459 -0.062 2.510; H -1.815 -0.790 1.639; C 3.705 -1.299 0.495; C 2.777 -0.178 0.946; C 3.578 1.043 1.383; N 1.809 0.159 -0.076; H 3.131 -2.184 0.217; H 4.282 -0.984 -0.380; H 4.413 -1.574 1.280; H 2.213 -0.538 1.813; H 4.285 0.795 2.179; H 4.150 1.442 0.540; H 2.913 1.830 1.740; H 2.242 0.516 -0.915"}}, {"species": "GaHMe2", "name": "hydridodimethylgallium", "formula": "C2H7Ga", "spin": "singlet", "starts_relaxed": {"by the learned potential": 16, "by DFT, until clearly higher": 1}, "in_PBE0-D3(BJ)": {"bonds_to_the_centre": [{"ligand": "H", "count": 1, "distances_Å": {"Ga–H": 1.565}, "bond_order": 0.92, "relaxed_force_constant_N_per_m": 216, "ligand's_intrinsic_charge_e": -0.18}, {"ligand": "Me", "count": 2, "distances_Å": {"Ga–C": 1.959}, "bond_order": 0.9, "relaxed_force_constant_N_per_m": 232, "ligand's_intrinsic_charge_e": -0.31}], "angles_degrees": {"C–Ga–C": [121], "C–Ga–H": [119, 121]}, "centre's_charge_e": {"intrinsic": 0.8, "Bader": 1.27}, "dipole_moment_D": 0.6, "highest_filled_level_eV": -7.66, "orbital_gap_eV": 6.71, "zero_point_energy_kJ_per_mol": 203.4, "entropy_at_298_K_J_per_mol_K": 322, "strongest_harmonic_infrared_bands_[cm⁻¹,km/mol]": [[562, 59], [742, 66], [774, 87], [785, 68], [1936, 252]], "atoms_Å": "Ga 0.000 0.000 0.000; H -0.728 -0.701 -1.194; C -0.980 1.199 1.199; H -0.917 0.829 2.226; H -0.518 2.190 1.194; H -2.031 1.305 0.932; C 1.911 -0.339 0.271; H 2.302 0.150 1.163; H 2.475 0.019 -0.595; H 2.100 -1.412 0.346"}}, {"species": "HN=CMe2", "name": "2-propanimine", "formula": "C3H7N", "smiles": "CC(C)=N", "spin": "singlet"}], "run_times": ["search over shapes, conformers and spins, with the learned potential OrbMol-v2, 3 runs (10 to 21 atoms): 19 to 151 s each on 4 vCPUs (AMD EPYC, Intel Xeon).", "PBE0-D3(BJ) relaxations and vibrations, in the DFT code (21 atoms): 105 s on 8 vCPUs (AMD EPYC).", "single points in four functionals, with PBE0's charges and bond orders, in the DFT code, 2 runs (21 atoms): 89 to 169 s each on 8 vCPUs (AMD EPYC).", "PBE0-D3(BJ) relaxations and vibrations, in the DFT code, 2 runs (10 to 11 atoms): 34 to 68 s each on 4 vCPUs (AMD EPYC).", "single points in four functionals, with PBE0's charges and bond orders, in the DFT code, 2 runs (10 to 11 atoms): 46 to 56 s each on 4 vCPUs (AMD EPYC).", "CCSD(T) in a triple-zeta basis, and MP2 in a quadruple-zeta one, in the DFT code, 2 runs (21 atoms): 368 to 476 s each on 16 vCPUs (AMD EPYC).", "CCSD(T) in a triple-zeta basis, and MP2 in a quadruple-zeta one, in the DFT code, 2 runs (10 to 11 atoms): 25 to 27 s each on 8 vCPUs (AMD EPYC).", "search for the saddle point, with the learned potential OrbMol-v2 (21 atoms): 226 s on 4 vCPUs (AMD EPYC).", "PBE0-D3(BJ) saddle search and vibrations, in the DFT code (21 atoms): 151 s on 8 vCPUs (AMD EPYC)."]}